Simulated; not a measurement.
{"formula": "LiPd2Tl", "space_group": "I4/mmm", "property": "surface energy and work function", "of": {"face": "(1 1 2)", "termination": "LiPd2Tl, with LiPd2Tl at 2.31 Å beneath it as cut"}, "method": {"name": "r²SCAN on a slab", "program": "dft", "known_error": "In our r²SCAN tests, work functions were 0.2 eV too low on average and up to 0.7 (37 faces of 16 crystals), and five elements' mean surface energies within 21% of measurement; compounds' are untested."}, "notes": ["The surface stress is rough: in our test on one face of a metal, it went from 0.8 to 1.9 N/m with the mesh and the thickness.", "The cut breaks 14.3 Li–Pd (2.80 Å), 14.3 Pd–Tl (2.80 Å), 7.2 Li–Tl (2.94 Å) and 7.2 Pd–Pd (2.94 Å) bonds per nm², for the two new faces together.", "The slab is bare and stoichiometric. A learned potential (PET-OMat) chose its cut and starting positions, from which r²SCAN relaxed it. A reconstruction may have been missed, and no other thickness was tried.", "The values leave out spin–orbit coupling."], "caution": "The crystal's structure or ground state is in some doubt; see the notes after the results.", "structure": {"cell": {"a": 4.153, "c": 7.486}, "sites": [["Li", "2a", 0, 0, 0], ["Pd", "4d", 0, 0.5, 0.25], ["Tl", "2b", 0, 0, 0.5]], "relaxed_in": "r²SCAN", "starting_structure": "a calculated one from the Materials Project", "slab": {"atoms": 28, "thickness_A": 16.2, "surface_cell": {"a": 4.76, "b": 5.87, "gamma": 90.0}}}, "values": {"surface_energy_J_per_m2": 0.95, "work_function_eV": 4.07, "tensile_surface_stress_averaged_over_directions_N_per_m": 0.9, "outer_atoms_move_out_from_slab_middle_A": {"Pd": -0.2, "Li": 0.12, "Tl": 0.16}}, "ground_state": {"method": "r²SCAN", "program": "dft", "energy_above_hull_meV_per_atom": 0, "magnetic_order": "none"}, "notes_on_the_results": {"notes": ["The remaining notes are on the crystal's structure and ground state.", "Learned potentials relaxed some other structures of this formula and put them higher, and DFT didn't calculate them, so one may still be lower."]}, "run_times": {"this_property": ["The learned potential PET-OMat, first guess at the structure, which DFT may not use (4 atoms): 13 s on 4 vCPUs (AMD EPYC).", "The learned potential PET-OMat, screening and relaxations of candidate slabs, 3 runs (at most 112 atoms): from 30 s (1 face) to 1.8 min (13 faces) on 16 vCPUs (Intel Xeon), summing to 2.9 min.", "r²SCAN relaxation in a fixed cell, 4 runs (cell with vacuum): from 21 s (16 atoms, 81 k-points, 4 steps) to 40 s (32 atoms, 45 k-points, 4 steps) on 16 vCPUs (AMD EPYC), summing to 2.2 min.", "r²SCAN single point, 5 runs: from 18 s (8 atoms, 1,800 k-points) to 48 s (32 atoms, 98 k-points, cell with vacuum) on 16 vCPUs (AMD EPYC), summing to 2.7 min.", "r²SCAN single point, 3 runs: from 27 s (4 atoms, 3,528 k-points) to 46 s (8 atoms, 1,764 k-points) on 4 vCPUs (AMD EPYC), summing to 1.9 min.", "Together these used 2.2 vCPU-hours.", "These runs were for 4 cuts of its faces together."]}}